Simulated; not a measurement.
{"series": "Permittivity and gap: rutile TiO₂ with 1 Si for Ti in 8 formula units, as a (hkl) film at −2% biaxial strain", "what_changes": "the film's plane", "about": "These values are gathered from the members' own records, and the series may have further members that aren't given here. A pair of members is compared in the methods that have both. The methods disagree on it if two put it in opposite orders, each by more than any stated margin, and it's otherwise too close to tell if one is within that margin. Signs are counted likewise. A percentage is null where the mean size is within the margin. Agreement between methods doesn't show that they're right.", "quantities": [{"quantity": "1000 over the static permittivity normal to the film", "methods_and_checks": ["DFT in VASP at 0 K, in small ordered cells, from structures that the learned potential PET-MAD proposed. Each functional has its own relaxations. A ferroelectric cell's permittivity is that of one frozen domain. So a dopant or strain that makes it more polar can lower it here, and yet raise it at room temperature, by bringing the Curie point nearer. No such permittivity has a check against measurements. Of the checks against measurements that bear on such cells, r²SCAN+rVV10 passed 1 and missed 4, as the members' records say. It missed the check of changes with doping and alloying. A doped cell is one arrangement in one shape of cell, either of which can decide the sign of a change. Undoped rutile TiO₂ is much too soft here. Its permittivity in r²SCAN+rVV10 is about 270 along a and 440 along c, against a measured 90 and 167 at room temperature, and 115 and 251 at 4 K (Samara and Peercy). So it probably turns polar too readily with strain or dopants. In PBEsol even the stress-free crystal distorts, by its vibration at (½, ½, ¼), which the real one doesn't."], "members": [{"member": "(001)", "r²SCAN+rVV10": 9.6, "PBEsol": 8.1, "LDA": 9.7}, {"member": "(110)", "note": "Its own record lists a doubt.", "r²SCAN+rVV10": 15.1, "PBEsol": 15.6, "LDA": 16.9}], "agreement": {"margin": 0.4, "all methods": {"on_each_member's_sign": {"agree": 2, "disagree": 0}, "on_each_pair's_order": {"agree": 1, "disagree": 0}}, "PBEsol against r²SCAN+rVV10": {"on_each_member's_sign": {"agree": 2, "disagree": 0}, "on_each_pair's_order": {"agree": 1, "disagree": 0}, "mean_difference": -0.5, "mean_absolute_difference_as_percent_of_the_mean_size": 8.1, "mean_absolute_difference_in_changes_between_members_as_percent_of_their_mean_size": 36.4}, "LDA against r²SCAN+rVV10": {"on_each_member's_sign": {"agree": 2, "disagree": 0}, "on_each_pair's_order": {"agree": 1, "disagree": 0}, "mean_difference": 0.95, "mean_absolute_difference_as_percent_of_the_mean_size": 7.7, "mean_absolute_difference_in_changes_between_members_as_percent_of_their_mean_size": 30.9}}}, {"quantity": "1000 over the mean static permittivity", "methods_and_checks": ["DFT in VASP at 0 K, in small ordered cells, from structures that the learned potential PET-MAD proposed. Each functional has its own relaxations. A ferroelectric cell's permittivity is that of one frozen domain. So a dopant or strain that makes it more polar can lower it here, and yet raise it at room temperature, by bringing the Curie point nearer. No such permittivity has a check against measurements. Of the checks against measurements that bear on such cells, r²SCAN+rVV10 passed 1 and missed 4, as the members' records say. It missed the check of changes with doping and alloying. A doped cell is one arrangement in one shape of cell, either of which can decide the sign of a change. Undoped rutile TiO₂ is much too soft here. Its permittivity in r²SCAN+rVV10 is about 270 along a and 440 along c, against a measured 90 and 167 at room temperature, and 115 and 251 at 4 K (Samara and Peercy). So it probably turns polar too readily with strain or dopants. In PBEsol even the stress-free crystal distorts, by its vibration at (½, ½, ¼), which the real one doesn't."], "members": [{"member": "(001)", "r²SCAN+rVV10": 11.1, "PBEsol": 10.3, "LDA": 11.5}, {"member": "(110)", "note": "Its own record lists a doubt.", "r²SCAN+rVV10": 18.7, "PBEsol": 18.3, "LDA": 19.4}], "agreement": {"margin": 0.4, "all methods": {"on_each_member's_sign": {"agree": 2, "disagree": 0}, "on_each_pair's_order": {"agree": 1, "disagree": 0}}, "PBEsol against r²SCAN+rVV10": {"on_each_member's_sign": {"agree": 2, "disagree": 0}, "on_each_pair's_order": {"agree": 1, "disagree": 0}, "mean_difference": -0.6, "mean_absolute_difference_as_percent_of_the_mean_size": 4.0, "mean_absolute_difference_in_changes_between_members_as_percent_of_their_mean_size": 5.3}, "LDA against r²SCAN+rVV10": {"on_each_member's_sign": {"agree": 2, "disagree": 0}, "on_each_pair's_order": {"agree": 1, "disagree": 0}, "mean_difference": 0.55, "mean_absolute_difference_as_percent_of_the_mean_size": 3.7, "mean_absolute_difference_in_changes_between_members_as_percent_of_their_mean_size": 3.9}}}, {"quantity": "the permittivity between fields of ±1 MV/cm normal to the film", "methods_and_checks": ["DFT in VASP at 0 K, in small ordered cells, from structures that the learned potential PET-MAD proposed. Each functional has its own relaxations. Of the checks against measurements that bear on such cells, r²SCAN+rVV10 passed none and missed 1, as the members' records say. A doped cell is one arrangement in one shape of cell, either of which can decide the sign of a change."], "members": [{"member": "(001)", "r²SCAN+rVV10": 102.0, "PBEsol": 119.0, "LDA": 101.0}, {"member": "(110)", "note": "Its own record lists a doubt.", "r²SCAN+rVV10": 66.3, "PBEsol": 64.4, "LDA": 59.5}], "agreement": {"margin": 3.0, "all methods": {"on_each_member's_sign": {"agree": 2, "disagree": 0}, "on_each_pair's_order": {"agree": 1, "disagree": 0}}, "PBEsol against r²SCAN+rVV10": {"on_each_member's_sign": {"agree": 2, "disagree": 0}, "on_each_pair's_order": {"agree": 1, "disagree": 0}, "mean_difference": 7.55, "mean_absolute_difference_as_percent_of_the_mean_size": 11.2, "mean_absolute_difference_in_changes_between_members_as_percent_of_their_mean_size": 52.9}, "LDA against r²SCAN+rVV10": {"on_each_member's_sign": {"agree": 2, "disagree": 0}, "on_each_pair's_order": {"agree": 1, "disagree": 0}, "mean_difference": -3.9, "mean_absolute_difference_as_percent_of_the_mean_size": 4.6, "mean_absolute_difference_in_changes_between_members_as_percent_of_their_mean_size": 16.2}}}, {"quantity": "the gap, in eV", "methods_and_checks": ["DFT in VASP at 0 K, in small ordered cells, from structures that the learned potential PET-MAD proposed. Each functional has its own relaxations, but for the hybrids and any G₀W₀, which are on the r²SCAN+rVV10 structures. Of the checks against measurements that bear on such cells, HSE06 passed 1 and missed none, as the members' records say. A doped cell is one arrangement in one shape of cell, either of which can decide the sign of a change."], "members": [{"member": "(001)", "r²SCAN+rVV10": 2.23, "PBEsol": 1.87, "LDA": 1.84, "HSE06": 3.44, "dielectric-dependent hybrid": 3.11}, {"member": "(110)", "note": "Its own record lists a doubt.", "r²SCAN+rVV10": 2.28, "PBEsol": 1.9, "LDA": 1.85, "HSE06": 3.5, "dielectric-dependent hybrid": 3.27}], "agreement": {"margin": 0.02, "all methods": {"on_each_member's_sign": {"agree": 2, "disagree": 0}, "on_each_pair's_order": {"agree": 0, "disagree": 0, "too_close_to_tell": 1}}, "PBEsol against r²SCAN+rVV10": {"on_each_member's_sign": {"agree": 2, "disagree": 0}, "on_each_pair's_order": {"agree": 1, "disagree": 0}, "mean_difference": -0.37, "mean_absolute_difference_as_percent_of_the_mean_size": 16.4, "mean_absolute_difference_in_changes_between_members_as_percent_of_their_mean_size": 40.0}, "LDA against r²SCAN+rVV10": {"on_each_member's_sign": {"agree": 2, "disagree": 0}, "on_each_pair's_order": {"agree": 0, "disagree": 0, "too_close_to_tell": 1}, "mean_difference": -0.41, "mean_absolute_difference_as_percent_of_the_mean_size": 18.2, "mean_absolute_difference_in_changes_between_members_as_percent_of_their_mean_size": 80.0}, "HSE06 against r²SCAN+rVV10": {"on_each_member's_sign": {"agree": 2, "disagree": 0}, "on_each_pair's_order": {"agree": 1, "disagree": 0}, "mean_difference": 1.22, "mean_absolute_difference_as_percent_of_the_mean_size": 53.9, "mean_absolute_difference_in_changes_between_members_as_percent_of_their_mean_size": 20.0}, "dielectric-dependent hybrid against r²SCAN+rVV10": {"on_each_member's_sign": {"agree": 2, "disagree": 0}, "on_each_pair's_order": {"agree": 1, "disagree": 0}, "mean_difference": 0.935, "mean_absolute_difference_as_percent_of_the_mean_size": 41.5, "mean_absolute_difference_in_changes_between_members_as_percent_of_their_mean_size": 220.0}}}]}